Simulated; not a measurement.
{"formula": "Mg2Ge", "space_group": "Fm-3m", "property": "the electronic and static permittivities, Born charges and optical vibrations at Γ", "method": {"name": "the dielectric response, starting from the crystal as relaxed in PBE0", "program": "our DFT code", "as_run": ["Our DFT code calculated the response to a field and the vibrations at Γ by perturbation theory in PBE0, for the relaxed crystal."], "in_general": "Perturbation theory gives the electronic permittivity and, except in most magnets, the Born charges. Where it can't take the ground state's functional, another stands in. Harmonic vibrations give the ions' part. Against measurements, r²SCAN's electronic permittivity was typically 5% off (HSE06's 2%), at worst 31% high or 66% low, and the top frequency 3%. Across 120 crystals, r²SCAN's static permittivity was typically 4% off below 20, and 21% above. Our DFT code gives the electrons' response and force constants. A repeat uses VASP. Our own scripts take slopes where runs give only forces or Berry phases, impose symmetry and sum rules, find the modes, and apply Gonze and Lee's formulas."}, "notes": ["Our DFT code calculated the response to a field and the vibrations at Γ by perturbation theory in PBE0, for the relaxed crystal."], "caution": "Some of these results are doubtful; see the notes after them.", "structure": {"cell": {"a": 6.377}, "sites": [["Mg", "8c", 0.25, 0.25, 0.25], ["Ge", "4a", 0, 0, 0]], "relaxed_in": "PBE0", "starting_structure": "a measured one from the Crystallography Open Database"}, "values": {"electronic_permittivity": null, "static_permittivity": null, "refractive_index": null, "birefringence": null, "lowest_optical_vibration_at_Γ_in_cm⁻¹": null, "highest_vibration_at_Γ_without_the_longitudinal_shift_in_cm⁻¹": null, "highest_vibration_at_Γ_with_the_longitudinal_shift_in_cm⁻¹": null}, "notes_on_the_results": {"notes": ["This tool's values are printed only as calculated, and are too unsure to count as results. The response to a field didn't converge with the k-points of our usual mesh, nor with those of a finer one.", "Electronic permittivity ε∞, with the ions held: 12.51. Well below the gap and above the vibrations, the mean gives a refractive index of 3.536.", "Born charges in e, as means over directions: Mg +1.81, Ge −3.62.", "Static permittivity, with the ions free and the cell held: 19.7. The ions' part comes from the vibration at 218 cm⁻¹, whose kinetic energy is 60% Mg and 40% Ge.", "Optical vibrations at Γ, without the longitudinal shift, in cm⁻¹: 218* (×3), 260 (×3). Those marked * are infrared-active. The lowest one's kinetic energy is 60% Mg and 40% Ge, and the highest one's 100% Mg. With the field that a long polar wave brings, the highest frequency in any direction is 274 cm⁻¹, and that vibration's kinetic energy is 60% Mg and 40% Ge."], "on_the_method": {"caveats": ["This tool's values are printed only as calculated, and are too unsure to count as results."]}}, "run_times": {"this_calculation": ["Our DFT code, PBE0 DFPT Γ-point phonons with their ground state (3 atoms, 6×6×6 k-mesh): 2.4 min on 16 vCPUs (Intel Xeon).", "Our DFT code, PBE0 single point (3 atoms, 4×4×4 k-mesh): 15 s on 16 vCPUs (Intel Xeon).", "Our DFT code, PBE0 DFPT permittivity and Born charges with their ground state, 2 runs (3 atoms): 7 s (4×4×4 k-mesh) and 34 s (7×7×7 k-mesh) on 16 vCPUs (Intel Xeon).", "Our DFT code, r²SCAN DFPT permittivity and Born charges with their ground state, 2 runs (3 atoms): 25 s (7×7×7 k-mesh) and 37 s (6×6×6 k-mesh, 8×8×8 non-uniform k-mesh for the field's response in a reduced basis) on 4 vCPUs (Intel Xeon).", "Together these used 57 vCPU-minutes."]}}